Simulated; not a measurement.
{"formula": "NbRhCuGa", "space_group": "F-43m", "property": "Bader charges", "method": {"name": "r²SCAN, with Bader's analysis of the density", "program": "our DFT code", "known_error": "In our tests on over 100 crystals, our DFT code's and VASP's mean charges of an element differed by 0.01 e in the median, and by about 0.3 e at most, in perchlorates, where our DFT code's match a calculation with all the electrons."}, "notes": ["A Bader charge is not an oxidation state: in a salt it's usually smaller, and in an alloy it also counts how the atoms share the space.", "Our own script averages the atoms' charges, and gives any maximum of the density on a bond between two like atoms of a non-metal or metalloid to those atoms.", "The remaining notes are on the crystal's structure and ground state.", "In an intermetallic compound, boride, carbide or silicide of a transition metal, the gap in r²SCAN can be too wide as well as too narrow."], "structure": {"cell": {"a": 6.133}, "sites": [["Nb", "4a", 0, 0, 0], ["Rh", "4c", 0.25, 0.25, 0.25], ["Cu", "4d", 0.75, 0.75, 0.75], ["Ga", "4b", 0.5, 0.5, 0.5]], "relaxed_in": "r²SCAN", "starting_structure": "a calculated one from the Open Quantum Materials Database"}, "values": {"mean_charges_e": {"Nb": 1.24, "Rh": -1.16, "Cu": -0.23, "Ga": 0.14}, "mean_basin_volumes_Å3": {"Nb": 13.4, "Rh": 18.3, "Cu": 12.6, "Ga": 13.4}}, "ground_state": {"method": "r²SCAN", "program": "our DFT code", "energy_above_hull_meV_per_atom": 96, "magnetic_order": "none"}, "run_times": {"this_property": ["Our DFT code, r²SCAN single point with Bader charges (4 atoms, 9×9×9 k-mesh): 20 s on 4 vCPUs (Intel Xeon)."]}}